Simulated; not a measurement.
{"formula": "Ba6Ca5", "space_group": "Immm", "property": "plasma frequency and Fermi velocity", "method": {"name": "r²SCAN", "program": "The DFT code and BoltzTraP2 26.3.1", "known_error": "In our tests on 28 metals, its plasma frequencies missed the measured ones by 13% in the median and were mostly too high, most of all in the magnets Fe and FeSn, at 1.7 and 2.6 times the measured."}, "notes": ["BoltzTraP2 interpolated the bands from 1031 irreducible k-points. The sums over the Fermi surface are at 300 K, without spin–orbit coupling. The plasma frequency is Drude's, unscreened. All electrons are taken to have one mean free path λ, which isn't calculated. Correlations that make electrons heavier are left out.", "These are the figures of the magnetic order that is given, and can change much with that order."], "caution": "The crystal's structure or ground state is in some doubt; see the notes after the results.", "structure": {"cell": {"a": 6.695, "b": 11.48, "c": 16.256}, "sites": [["Ba", "4g", 0, 0.311, 0], ["Ba", "8l", 0, 0.1941, 0.3437], ["Ca", "2b", 0, 0.5, 0.5], ["Ca", "4i", 0, 0, 0.1278], ["Ca", "4j", 0.5, 0, 0.2651]], "relaxed_in": "r²SCAN", "starting_structure": "a calculated one from the Alexandria database"}, "values": {"plasma_frequency_eV": 1.31, "rms_fermi_velocity_1e5_m_per_s": 2.39, "resistivity_times_mean_free_path_1e-16_ohm_m2": 74.2, "lowest_plasma_frequency_eV": 1.12, "highest_plasma_frequency_eV": 1.55, "resistivity_times_mean_free_path_along_best_axis_1e-16_ohm_m2": 54.8, "resistivity_times_mean_free_path_along_worst_axis_1e-16_ohm_m2": 95.3}, "ground_state": {"method": "r²SCAN", "program": "dft", "energy_above_hull_meV_per_atom": 61, "magnetic_order": "ferrimagnetic", "kind_of_order_is_decided_in_this_method": false}, "notes_on_the_results": {"notes": ["The plasma frequency is 1.55 eV along a, 1.21 along b and 1.12 along c, with a root mean square of 1.31.", "The resistivity times λ is 54.8 × 10⁻¹⁶ Ω m² along a, 85.5 along b and 95.3 along c, with a harmonic mean of 74.2.", "The mean plasma frequency is 0.94 eV for the spin of the positive moments and 0.91 eV for the spin of the negative moments, which add in squares. In these sums the two spins have 0.35 and 0.30 states per eV and atom, with root-mean-square velocities of 2.35 and 2.45 × 10⁵ m/s. With one relaxation time, the current's spin polarisation is 4%, in favour of the spin of the positive moments.", "The remaining notes are on the crystal's structure and ground state.", "The magnetic order is undecided, since a rougher run with opposed spins, which are slight within the atomic spheres, ended near or below parallel spins and wasn't followed up. DFT often gives a metal weak moments that the real one lacks, so this one's may not be real."]}, "run_times": {"this_property": ["r²SCAN single point with band energies, 10 runs (11 atoms, 135 k-points, spin-polarised): from 57 s (bands at 65 k-points) to 3.0 min (bands at 320 k-points) on 16 vCPUs, summing to 21 min.", "BoltzTraP2, band interpolation and Boltzmann transport, 5 runs (11 atoms): from 3 s (23 bands, 30 irreducible k-points) to 10 s (23 bands, 1,031 irreducible k-points) on 4 vCPUs (AMD EPYC), summing to 26 s.", "Together these used 5.6 vCPU-hours."]}}